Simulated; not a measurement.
{"formula": "C7H14MnO12", "space_group": "P-1", "property": "magnetic ground state among collinear orders", "method": {"name": "r²SCAN+U+rVV10 (U = 1.7 eV on Mn)", "program": "dft", "known_error": "On oxides and halides with a U in our tests, it told rightly whether a magnet has a net moment or is an antiferromagnet in 158 of 184, missed measured ordered moments by 0.3 μB on average, and gave an order to 10 of 11 that really have none. Its competing phases and elements may have used any of our builds. Put on one zero, their energies agreed within 0.13 meV per atom in nine of ten, but about one magnetic run in fifty ended in another state."}, "notes": ["The moments are spins alone, and a site's is that within a sphere whose radius is about 0.4 of its atom's shortest bond.", "In our tests on oxides of divalent Mn or Ni, the gap in r²SCAN with a U was mostly too narrow, by up to 1.8 eV."], "caution": "Some of these results are doubtful; see the notes after them.", "values": {"magnetic_order": "antiferromagnetic", "kind_of_order_is_decided_in_this_method": true, "net_moment_μB_per_formula_unit": 0.0, "site_moments_μB": {"Mn": [4.23, -4.23]}, "list_of_orders": [{"order": "spins opposed in all of the Mn–Mn pairs at 4.61 Å, all at 6.50 Å, none at 7.19 Å and all at 7.25 Å", "energy_meV_per_magnetic_atom": -2.1}, {"order": "the ground state's order (spins opposed in all of the Mn–Mn pairs at 4.61 Å, all at 6.50 Å, all at 7.19 Å and none at 7.25 Å)", "energy_meV_per_magnetic_atom": -2.1}, {"order": "spins opposed in all of the Mn–Mn pairs at 4.61 Å, all at 6.50 Å, all at 7.19 Å and all at 7.25 Å", "energy_meV_per_magnetic_atom": -2.1}, {"order": "spins opposed in all of the Mn–Mn pairs at 4.61 Å, none at 6.50 Å, none at 7.19 Å and none at 7.25 Å", "energy_meV_per_magnetic_atom": -2.1}, {"order": "parallel spins", "energy_meV_per_magnetic_atom": 0}]}, "structure": {"cell": {"a": 7.249, "b": 9.976, "c": 10.147, "alpha": 61.63, "beta": 76.85, "gamma": 69.09}, "sites": [["Mn", "2i", 0.1811, 0.2403, 0.132], ["H", "2i", -0.0082, 0.8358, 0.2084], ["H", "2i", 0.0234, 0.9619, 0.6694], ["H", "2i", 0.0694, 0.8337, 0.6113], ["H", "2i", 0.1389, 0.8601, 0.9667], ["H", "2i", 0.2657, 0.9935, 0.0465], ["H", "2i", 0.2821, 0.5494, 0.6273], ["H", "2i", 0.2668, 0.7057, 0.7947], ["H", "2i", 0.3606, 0.8388, 0.9483], ["H", "2i", 0.3582, 0.1681, 0.3947], ["H", "2i", 0.4021, 0.9235, 0.18], ["H", "2i", 0.4091, 0.4375, 0.9133], ["H", "2i", 0.4058, 0.3077, 0.8679], ["H", "2i", 0.4728, 0.0369, 0.3389], ["H", "2i", 0.4854, 0.6893, 0.7932], ["C", "2i", 0.06, 0.58, 0.1485], ["C", "2i", 0.078, 0.7248, 0.2901], ["C", "2i", 0.1279, 0.7187, 0.4222], ["C", "2i", 0.126, 0.5897, 0.2731], ["C", "2i", 0.2368, 0.5644, 0.5254], ["C", "2i", 0.2778, 0.4358, 0.4987], ["C", "2i", 0.3808, 0.267, 0.6039], ["O", "2i", 0.0037, 0.7102, 0.0362], ["O", "2i", 0.0542, 0.8462, 0.705], ["O", "2i", 0.0759, 0.839, 0.4471], ["O", "2i", 0.0579, 0.4465, 0.1704], ["O", "2i", 0.2336, 0.9213, 0.9313], ["O", "2i", 0.2233, 0.4465, 0.3749], ["O", "2i", 0.299, 0.0178, 0.1202], ["O", "2i", 0.388, 0.1486, 0.3048], ["O", "2i", 0.3933, 0.6262, 0.8304], ["O", "2i", 0.4064, 0.3255, 0.9547], ["O", "2i", 0.4006, 0.16, 0.566], ["O", "2i", 0.4361, 0.2507, 0.7205]], "relaxed_in": "r²SCAN+U+rVV10 (U = 1.7 eV on Mn)", "starting_structure": "a measured one from the Crystallography Open Database"}, "ground_state": {"method": "r²SCAN+U+rVV10", "program": "dft", "energy_above_hull_meV_per_atom": 110}, "notes_on_the_results": {"notes": ["By their coarse meshes of k-points, the list's energies can be several meV off.", "Its volume ends 5% smaller than in the measured structure from which it began. The calculation leaves out thermal and zero-point expansion.", "Spins are opposed in all of the Mn–Mn pairs at 4.61 Å and in all at 6.50 Å. The spins form alternating (010) layers, 4.0 to 4.4 Å apart.", "This is the lowest state found from 16 collinear starts. The list's distances and energies, per Mn, are from rougher runs with fewer k-points, on the structure relaxed from parallel spins. With the two compared states relaxed and with the full k-points, this state lies 2.1 meV per Mn below parallel spins. The list leaves out further states, from −2.1 up."]}}